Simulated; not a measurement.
{"formula": "Zr3SiO8", "space_group": "I-42m", "property": "point defect", "of": {"defect": "Er on Zr's site", "site": ["Zr", "2a", 0, 0, 0]}, "method": {"name": "r²SCAN supercell at one k-point, searched from several starting structures in PBEsol, corrected for its size, and set against HSE06's band edges, with the 4f electrons of Er held in the core, as many as Er³⁺ has", "program": "VASP 6.6.1, with our DFT code for the band edges and the permittivity, and pydefect 0.10.1 for the correction", "known_error": "This sort of defect wasn't checked systematically, but donors' levels deeper than 0.1 eV were 0.4 eV from measured ones on average, and anion vacancies' 0.6 eV; any level at which the 4f shell of Er gains or loses an electron is missing, and so is any charge that needs one, and localised holes were up to 0.8 eV too deep; formation energies were 0.5 eV off for Schottky and Frenkel pairs, nearly all in halides, and a like calculation of neutral oxygen vacancies was 0.8 eV off."}, "notes": ["The 4f electrons of Er are held in the core, so any band edge, level or trapping that they would bring is left out.", "The remaining notes are on the crystal's structure and ground state.", "The gap in r²SCAN is typically 20 to 30% too narrow, by our tests."], "caution": "Some of these results are doubtful; see the notes after them.", "structure": {"cell": {"a": 4.966, "c": 10.455}, "sites": [["Zr", "2a", 0, 0, 0], ["Zr", "4d", 0, 0.5, 0.25], ["Si", "2b", 0, 0, 0.5], ["O", "8i", 0.1893, 0.1893, 0.1613], ["O", "8i", 0.201, 0.201, 0.4161]], "relaxed_in": "r²SCAN", "starting_structure": "a calculated one from the Open Quantum Materials Database"}, "values": {"host_band_gap_eV": 5.66, "stable_charges": [1, 0, -1], "transition_levels": [{"charges": "+1/0", "above_valence_band_eV": null, "below_conduction_band_eV": null}, {"charges": "0/-1", "above_valence_band_eV": 0.72, "below_conduction_band_eV": 4.93, "kind": "hole localised at the defect"}], "formation_energy_with_fermi_level_at_valence_band_top_eV": {"+1": 1.18, "0": 1.73, "-1": 2.46}, "formation_energy_with_fermi_level_in_mid_gap_eV": -0.37, "growth_for_these_energies": {"favours_the_defect": "most", "chemical_potentials_from_elements_at_0_K_eV": {"Er": -8.55, "Zr": -9.03}, "in_equilibrium_with": ["the phases into which the crystal would decompose, in its place", "O₂ gas at 1000 K and 1 bar", "solid ZrO₂ from the Materials Project", "solid Er₂Si₂O₇ from the Materials Project"]}, "unpaired_electrons_outside_4f_shells": {"+1": 0, "0": 1, "-1": 0}, "capture_of_a_carrier": {"charge_before": 0, "captures": "electron", "zero_phonon_line_eV": 4.93, "relaxation_energy_eV": 1.0, "mean_phonon_energy_meV": 58, "huang_rhys_factor": 17.2, "classical_barrier_to_nonradiative_capture_eV": 3.89, "emission_peak_if_radiative_eV": 3.93, "emission_width_at_300_K_eV": 0.63}}, "ground_state": {"method": "r²SCAN", "program": "our DFT code", "energy_above_hull_meV_per_atom": 47, "magnetic_order": "none"}, "notes_on_the_results": {"notes": ["Charges from +1 to −1 were calculated, in a supercell of 96 atoms whose images lie 9.9 Å apart. There, at one mean-value k-point, away from Γ, VASP relaxed eight defect structures with PBEsol, and then, with r²SCAN, the best at each charge that the defect held. A relaxation stops, often at its first step in the second functional, once it is predicted to gain under 4 meV more in the first or 8 meV in the second, and that gain is counted. One that runs out of steps may have up to 50 meV left. The size correction (after Kumagai and Oba) uses a static permittivity of 16 to 24 by axis. Of two sites it is on the one that is lowest at a charge of −1, by 0.29 eV in PBEsol. Its other charges were started only there, and on another site its levels may differ.", "Aligned by the mean electrostatic potential, HSE06's valence-band top lies 0.76 eV below r²SCAN's, and its conduction-band bottom 0.37 eV above r²SCAN's, whose gap is 4.53 eV with the supercell's settings. Unless it is said below, a deep level stays put while those edges move, so its depth changes by that edge's shift.", "The level (+1/0) isn't settled, since if the localised hole comes out too deep, it comes out too near the valence band. The crossing (+1/−1) doesn't depend on that, and lies 0.64 eV above the valence-band top. At the level (0/−1) the hole is localised on a single O (one with 3 Zr neighbours). Its energy is taken from the orbital that it empties, in the distorted cell with that orbital filled, since r²SCAN would spread it out, and moves with the valence-band top from r²SCAN to HSE06.", "At a charge of −1, it has 8 O at 2.23 to 2.36 Å, where Zr had 8 O at 2.15 to 2.28 Å. At a charge of +1, it has 8 O at 2.17 to 2.50 Å, where Zr had 8 O at 2.15 to 2.28 Å. At a charge of 0 the defect has the localised hole. 56% of its orbital is on one O, with 24% in all on two more O nearby. The first O's 3 bonds to Zr, of 2.03 to 2.14 Å, lengthen by between 0.06 and 0.13 Å. Farther out, one O at 2.69 Å moves most, by 0.18 Å inwards.", "These energies put the crystal 47 meV per atom above its competing phases of other formulas, so it is taken as level with them, which narrows the chemical potentials' range or fixes them.", "At a charge of 0 the defect can capture an electron from the conduction-band bottom, which frees 4.93 eV. The atoms then move, by 3.2 amu^½ Å in mass-weighted distance, and give 1.00 eV to phonons, so the emission peaks at 3.93 eV. Of that relaxation, 0.30 eV is the correction for the cell's size, mostly for the ions' polarisation beyond it. The motion and its forces are only those within the cell. By the forces that set off that motion, the phonons' mean energy is 58 meV, and so the Huang–Rhys factor is 17. That makes the band 0.57 eV wide at half its height in the cold, and 0.63 eV at 300 K. The two states' parabolas cross 3.9 eV up, which is the classical barrier to capture without light. Any error in HSE06's gap passes into these energies. Stiff modes rule the phonons' mean energy, so the Huang–Rhys factor is a lower bound. This isn't the light of a transition within Er's own d or f shells, which wasn't calculated. The electron is taken from its band's edge, though by this method it first traps itself in this crystal, by 0.57 eV, which would lower the zero-phonon line by as much. In our tests in GaN, this method's emission peaks were 0.15 to 0.9 eV too low.", "By this method a hole also traps itself in the perfect crystal, by 0.48 eV, so no more than the rest of its depth binds it to the defect.", "These numbers aren't settled, and are only for information. Counted from the valence-band top, the runs put the level (+1/0) at 0.55 eV.", "O₂ is taken as no richer than at 1000 K and 1 bar, and all else is at 0 K. With the Fermi level less than 3.20 eV below the conduction-band bottom its energy is below zero, so it would form until it had pushed the Fermi level back.", "The charge 0 is stable by only 0.09 eV, which is within this method's error, so it may not be stable at all. This Er has no valence electron left to give once the defect's charge is −1, so at +1 the further holes are on the host's atoms, some of which may have formed a new bond. Only the nearest neighbours are listed, so longer bonds may be left out. HSE06 often makes so wide a gap too narrow, by a few tenths of an eV or, in the widest, by over 2 eV, so levels may lie further from one edge or both than is given, and one just inside the true gap may be missed. The edges' error also passes into the formation energies of charged states, and of those with a shallow or localised carrier."]}, "run_times": {"this_property": ["Our DFT code, r²SCAN single point (12 atoms, 75 k-points): 5 s on 4 vCPUs (Intel Xeon 6975P-C).", "Our DFT code, HSE06 single point with band energies (12 atoms, 75 k-points, bands at 4 k-points): 84 s on 16 vCPUs (AMD EPYC).", "Our DFT code, r²SCAN single point with band energies (12 atoms, 147 k-points, bands at 4 k-points): 6 s on 4 vCPUs (Intel Xeon 6975P-C).", "Our DFT code, r²SCAN DFPT Γ-point phonons, permittivity and Born charges with their ground state (12 atoms, 75 k-points, further k-points of its own for the field's response): 13 s on 16 vCPUs (AMD EPYC).", "pydefect, finite-size charge corrections, 12 runs: 2 to 5 s each on 4 vCPUs, summing to 38 s.", "Its runs, timed or not, include those on the perfect crystal, and any on an element, but not those behind its hull of competing phases."]}}